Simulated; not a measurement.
{"formula": "Ca2VWO6", "space_group": "C2/m", "property": "orbital make-up of the electronic states", "method": {"name": "r²SCAN+U (U = 1 eV on V and 3 eV on W), with Löwdin's projections of the states", "program": "our DFT code", "known_error": "In our tests on eleven compounds of Cr to Ni, VASP's U, which acts on other orbitals than our DFT code's, gave the d states 1 to 9 points more of the valence edge, in one made the lowest empty state another band's, and moved the d states' centre up by up to 0.4 eV and the anion's p down by up to 0.6 in the five where those were compared, while another choice of orbitals often changes a share by 10 to 60% of itself."}, "notes": ["Our DFT code projects the states on free atoms' orbitals, made orthogonal by Löwdin's method, and our own script averages over energy, so counts and shares are approximate.", "A shell's centre is the mean energy of the middle 80% of its filled states, over all its element's atoms, and its marks are the means around their 10% and 90% points. Its count includes its share of the bonds, so a formally empty shell has one too.", "What a shell has below the lowest energy that is counted, as in the 2s bands of N, O and F, is left out, so its count can be short.", "Energies are from the valence-band top, and states are counted down to −12 eV. A shell may have gaps between its marks, so its centre is a mean and needn't be a level. Weight in a distant band can pull a mark far out, and the centre too.", "The U lowers the filled states of the shell that it acts on and raises the empty ones, so these figures depend on its size.", "The shares of the highest filled and the lowest empty state are means over any states that are degenerate with them. Those within 0.3 eV can differ, since a flatter band nearby can outweigh that state.", "The rest of the states lies in shells that aren't named, such as most elements' outer s, or in no orbital, as between the atoms. Most metals' empty p shells aren't projected on, so their neighbours' counts and shares take in part of that weight.", "The empty d shell of Ca is projected on for the shares, and not for the counts.", "The d shell of Ca is wide enough to take in part of the neighbours' states, so its weight in the filled states can be too high.", "These states are calculated without spin–orbit coupling, which would split W 5d.", "The remaining notes are on the crystal's structure and ground state.", "In our tests on oxides, the gap in r²SCAN with a U missed measured ones by 0.5 eV on average, and was about as often too wide as too narrow.", "r²SCAN+U can choose the wrong magnetic order, or give one to a crystal that really has none."], "caution": "The crystal's structure or ground state is in some doubt; see the notes after the results.", "values": {"filled_shells": {"V 3d": {"electrons_per_atom": 3.4, "centre_eV": -1.72, "lower_mark_eV": -6.4, "upper_mark_eV": -0.1}, "W 5d": {"electrons_per_atom": 3.1, "centre_eV": -6.89, "lower_mark_eV": -7.7, "upper_mark_eV": -2.7}, "O 2p": {"electrons_per_atom": 5.1, "centre_eV": -5.18, "lower_mark_eV": -7.4, "upper_mark_eV": -3.5}}, "shares_within_0.3_eV_of_the_valence_band_top_percent": {"V 3d": 77, "O 2p": 14, "W 5d": 6, "Ca 3d": 1, "the rest": 1}, "shares_within_0.3_eV_of_the_conduction_band_bottom_percent": {"W 5d": 59, "O 2p": 22, "V 3d": 9, "Ca 3d": 5, "the rest": 5}, "shares_of_the_highest_filled_state_percent": {"V 3d": 79, "O 2p": 18, "W 5d": 1, "Ca 3d": 1, "the rest": 1}, "shares_of_the_lowest_empty_state_percent": {"W 5d": 64, "V 3d": 14, "O 2p": 14, "Ca 3d": 5, "the rest": 4}}, "structure": {"cell": {"a": 9.476, "b": 5.506, "c": 5.51, "beta": 125.33}, "sites": [["Ca", "4i", 0.25, 0, 0.7329], ["V", "2a", 0, 0, 0], ["W", "2d", 0, 0.5, 0.5], ["O", "4i", 0.2608, 0, 0.1652], ["O", "8j", 0.052, 0.2559, 0.3116]], "relaxed_in": "r²SCAN+U (U = 1 eV on V and 3 eV on W)", "starting_structure": "a calculated one from the Materials Project"}, "ground_state": {"method": "r²SCAN+U", "program": "our DFT code", "energy_above_hull_meV_per_atom": 21, "magnetic_order": "antiferromagnetic"}, "notes_on_the_results": {"notes": ["The remaining notes are on the crystal's structure and ground state.", "Another structure of this formula, one from the Materials Project in space group P2_1/c, lies 19 meV per atom below the crystal.", "The lowest calculated mixture of competing phases rests on the fitted energy of W, with which that metal's compounds are usually off by 0.1 eV for each of its atoms, and seldom by over 0.3. Alloys and other metal-rich compounds of W are left out in r²SCAN+U, and one of them might lower the mixture."]}, "run_times": {"this_property": ["Our DFT code, r²SCAN+U single point with density of states, 2 runs (20 atoms, 144 k-points, 700-point k-mesh for the density of states, spin-polarised): 93 s to 2.7 min each on 16 vCPUs.", "Of these, the runs added for the analysis of the shells (methods run: r²SCAN+U) used 43 vCPU-minutes.", "Of these, the runs added for the analysis of the band edges (methods run: r²SCAN+U) used 25 vCPU-minutes.", "A calculation may also rest on runs that weren't added for it."]}}